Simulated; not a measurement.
{"formula": "Ba2GaTiS5", "space_group": "Cmc2_1", "property": "spontaneous polarisation and its reversal", "method": {"name": "r²SCAN+rVV10, by the Berry phase along a path from a relaxed non-polar structure, at 0 K", "program": "The DFT code, with our own scripts for that structure, the path, the branch and the barrier", "known_error": "In our tests on 22 ferroelectric phases, the polarisation at 0 K was typically 28% from the one measured at finite temperature and usually too high, by half or more in all five with barriers under 5 meV per atom. At worst it was 6.6 times the measured one in SrBi₂Ta₂O₉ and 3.5 times in Sn₂P₂S₆, or 1.9 and 2.3 times other published values, which we took up only after seeing those misses. No measurement tests the barrier or the field."}, "notes": ["The polarisation is the change from the reference, a non-polar structure halfway to the reversed crystal, on the one branch that the Berry phase follows over 10 points of a path from there to the crystal, which are interpolated and not relaxed. It is the charge that this route carries, and one that moves other atoms, or turns whole molecules, can give another size or the opposite sign.", "The reference was relaxed with its symmetry held, and is given with its own axes, origin and order of sites.", "The reference is the top of the path. Another route could be easier.", "The ideal field comes from the path's steepest slope of the energy against the polarisation, with the whole crystal turning over at once. Real crystals switch at far lower fields, by moving the walls between domains, if they don't break down first.", "The search went on to far references, which take a large shear, or a shift of over 1.2 Å for some atom or 0.56 Å as a root mean square.", "Of five far references that were found, DFT was given only the two that a learned potential, PET-OMat, chose after relaxing each itself. No value here is the potential's.", "References were sought only in the crystal's primitive cell. An antipolar order that needs a larger cell wasn't tried, and could lie far lower, even below the crystal.", "The remaining notes are on the crystal's structure and ground state.", "Without a U, the gap in r²SCAN+rVV10 of a compound with moments on an open d shell can be several times too narrow.", "r²SCAN+rVV10 can choose the wrong magnetic order, or give one to a crystal that really has none."], "structure": {"cell": {"a": 3.944, "b": 17.7, "c": 12.508}, "sites": [["Ba", "4a", 0, 0.1211, 0], ["Ba", "4a", 0, 0.1352, 0.3802], ["Ga", "4a", 0, 0.4374, 0.2514], ["Ti", "4a", 0, 0.2118, 0.6675], ["S", "4a", 0, 0.0555, 0.6495], ["S", "4a", 0, 0.294, 0.0446], ["S", "4a", 0, 0.3122, 0.3061], ["S", "4a", 0, 0.343, 0.6859], ["S", "4a", 0, 0.5005, 0.4048]], "relaxed_in": "r²SCAN+rVV10", "starting_structure": "a calculated one from the Alexandria database"}, "values": {"spontaneous_polarisation_μC_per_cm2": 32.6, "switching_barrier_upper_bound_meV_per_atom": 152, "polar_well_depth_upper_bound_meV_per_atom": 152, "ideal_switching_field_upper_bound_MV_per_cm": 73.4, "its_components_along_the_axes_μC_per_cm2": {"c": 32.6}, "quanta_between_branches_μC_per_cm2": {"c": 45.9}, "shifts_along_the_polarisation_Å": {"Ba1": 0.37, "Ba2": 0.18, "Ga": 1.04, "Ti": -0.01, "S1": -0.23, "S2": 0.04, "S3": 0.14, "S4": 0.22, "S5": -0.17}, "reference_band_gap_eV": 0.78, "reference_energy_above_the_crystal_meV_per_atom": 152, "reference_structure": {"space_group": "Cmcm", "cell": {"a": 3.968, "b": 17.965, "c": 12.405}, "sites": [["Ba", "8f", 0, 0.3849, 0.0524], ["Ga", "4c", 0, 0.0979, 0.25], ["Ti", "4c", 0, 0.729, 0.25], ["S", "4a", 0, 0, 0], ["S", "4c", 0, 0.5357, 0.25], ["S", "4c", 0, 0.8527, 0.25], ["S", "8f", 0, 0.1975, 0.1231]]}}, "ground_state": {"method": "r²SCAN+rVV10", "program": "dft", "energy_above_hull_meV_per_atom": 46, "magnetic_order": "antiferromagnetic"}, "notes_on_the_results": {"notes": ["The shifts of the crystal's sites run from the reference to the crystal, and are measured from the mean of the S atoms. The largest shift in any direction is 1.21 Å, of Ga.", "The path has a gap at every point that was calculated.", "A far one, in space group C2/c, lies 327 meV per atom above the crystal. It gives no polarisation, since it came out with no gap, or one under 0.15 eV, which in a magnet may be a failing of the calculation.", "A far one, in space group C2/c, lies 332 meV per atom above the crystal. It gives no polarisation, since it came out with no gap, or one under 0.15 eV, which in a magnet may be a failing of the calculation."]}, "run_times": {"this_property": ["r²SCAN+rVV10 relaxation, 6 runs (18 atoms, spin-polarised): from 47 s (120 k-points, 2 steps) to 1.9 min (240 k-points, 5 steps) on 16 vCPUs (AMD EPYC), summing to 7.7 min.", "r²SCAN+rVV10 single point, 3 runs (18 atoms, spin-polarised): from 18 s (120 k-points) to 67 s (240 k-points) on 16 vCPUs (AMD EPYC), summing to 2.4 min.", "r²SCAN+rVV10 single point with band energies, 2 runs (18 atoms, 120 k-points, spin-polarised): 31 s (bands at 31 k-points) and 55 s (bands at 87 k-points) on 16 vCPUs (AMD EPYC).", "r²SCAN+rVV10 single point with Berry-phase polarisation, 11 runs (18 atoms, 98 k-points, spin-polarised): 21 to 31 s each on 16 vCPUs (AMD EPYC), summing to 4.8 min.", "The learned potential PET-OMat, screening of polarisation-switching paths (18 atoms, 5 paths): 28 s on 4 vCPUs (AMD EPYC).", "Together these used 4.4 vCPU-hours."]}}